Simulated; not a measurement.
{"formula": "Sr3Pd2Cu3", "space_group": "Cmcm", "property": "plasma frequency and Fermi velocity", "method": {"name": "r²SCAN", "program": "The DFT code and BoltzTraP2 26.3.1", "known_error": "In our tests on 28 metals, its plasma frequencies missed the measured ones by 13% in the median and were mostly too high, most of all in the magnets Fe and FeSn, at 1.7 and 2.6 times the measured."}, "notes": ["BoltzTraP2 interpolated the bands from 652 irreducible k-points. The sums over the Fermi surface are at 300 K, without spin–orbit coupling. The plasma frequency is Drude's, unscreened. All electrons are taken to have one mean free path λ, which isn't calculated. Correlations that make electrons heavier are left out."], "structure": {"cell": {"a": 4.321, "b": 11.142, "c": 15.971}, "sites": [["Sr", "4c", 0, 0.0735, 0.25], ["Sr", "8f", 0, 0.3603, 0.0877], ["Pd", "8f", 0, 0.3473, 0.6165], ["Cu", "4c", 0, 0.7784, 0.25], ["Cu", "8f", 0, 0.0742, 0.0541]], "relaxed_in": "r²SCAN", "starting_structure": "a calculated one from the Alexandria database"}, "values": {"plasma_frequency_eV": 3.19, "rms_fermi_velocity_1e5_m_per_s": 5.33, "resistivity_times_mean_free_path_1e-16_ohm_m2": 27.6, "lowest_plasma_frequency_eV": 2.84, "highest_plasma_frequency_eV": 3.62, "resistivity_times_mean_free_path_along_best_axis_1e-16_ohm_m2": 24.2, "resistivity_times_mean_free_path_along_worst_axis_1e-16_ohm_m2": 32.6}, "ground_state": {"method": "r²SCAN", "program": "dft", "energy_above_hull_meV_per_atom": 44, "magnetic_order": "none"}, "notes_on_the_results": {"notes": ["The plasma frequency is 3.62 eV along c, 3.06 along a and 2.84 along b, with a root mean square of 3.19. On their own k-mesh, these sums have 0.33 states per eV and atom at the Fermi level.", "The resistivity times λ is 24.2 × 10⁻¹⁶ Ω m² along c, 27.2 along a and 32.6 along b, with a harmonic mean of 27.6."]}, "run_times": {"this_property": ["r²SCAN single point with band energies, 7 runs (16 atoms, 120 k-points): from 15 s (bands at 54 k-points) to 77 s (bands at 320 k-points) on 16 vCPUs (AMD EPYC), summing to 5.4 min.", "BoltzTraP2, band interpolation and Boltzmann transport, 4 runs (16 atoms, 7 bands): from 4 s (54 irreducible k-points) to 8 s (652 irreducible k-points) on 4 vCPUs (AMD EPYC), summing to 22 s.", "Together these used 87 vCPU-minutes."]}}